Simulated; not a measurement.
{"formula": "HfPt2Ag", "space_group": "I4/mmm", "property": "optical response and colour of a metal", "method": {"name": "r²SCAN", "program": "dft", "known_error": "In our tests on 21 metals, its reflectance near 633 nm missed the measured one by 4 percentage points in the median, but by 19 to 28 in copper, TiN and AuAl₂, and in an earlier test by 38 in VN."}, "notes": ["The spectrum is that of independent particles, without local fields or spin–orbit coupling. The free electrons' damping isn't calculated, but taken as 0.1 eV. The transitions between bands are smeared by 0.1 eV, and their lifetimes, which would smooth peaks and dips, are left out.", "A reflectance is a flat surface's at normal incidence, and the colour is that of its mirror reflection in daylight. They and ε are means over polarisations. The film is free-standing and has that mean ε, and the sunlight is AM1.5G. The sphere is far smaller than the wavelength, and a value for a range is a mean over photon energy.", "r²SCAN puts the filled d bands of Ag too high, so any transitions from them begin too low, in a true metal by some tenths of an eV.", "The lowest plasmon is taken as the first energy at which ε₁ rises through zero with an ε₂ under 2, or under 5 if that zero is sharp. The strongest peak of energy loss can lie far higher. Over 8 eV ε₁ often grazes zero, so the plasmon can be many eV wide, and another zero could have counted. Its energy hasn't been tested against measurement."], "values": {"unscreened_plasma_energy_of_free_electrons_eV": 4.92, "least_unscreened_plasma_energy_over_polarisations_eV": 4.22, "polarisation_of_plasmon_and_onset": "along c", "lowest_plasmon_eV": 13.26, "interband_onset_eV": 0.87, "reflectance_percent": {"450 nm": 53, "550 nm": 51, "633 nm": 52, "650 nm": 53}, "permittivity_at_633_nm": {"ε1": 5.6, "ε2": 25}, "interband_ε2": {"0.5 eV": 0.33, "0.75 eV": 2.0, "1 eV": 4.7, "1.25 eV": 18, "1.5 eV": 27, "2 eV": 24, "3 eV": 16, "5 eV": 9.7}, "colour_CIELAB": {"L*": 77, "a*": 0, "b*": -2, "C*": 2}, "sunlight_absorbed_by_an_opaque_piece_percent": 47, "daylight_through_a_10_nm_film_percent": 20, "width_of_hyperbolic_range_eV": 0.29, "absorption_of_a_small_sphere_in_water_um2_per_um3": {"400 to 700 nm": 11, "700 to 1350 nm": 4.6}, "mean_interband_ε2_from_800_to_2500_nm": 10}, "structure": {"cell": {"a": 4.1, "c": 7.885}, "sites": [["Hf", "2a", 0, 0, 0], ["Pt", "4d", 0, 0.5, 0.25], ["Ag", "2b", 0, 0, 0.5]], "relaxed_in": "r²SCAN", "starting_structure": "a calculated one from the Alexandria database"}, "ground_state": {"method": "r²SCAN", "program": "dft", "energy_above_hull_meV_per_atom": 62, "magnetic_order": "none"}, "notes_on_the_results": {"notes": ["The free electrons' plasma energy is 4.92 eV (4.2 across c and 6.1 along c). The plasmon is given for light polarised along c, where the crystal conducts best. That polarisation's ε₁ first rises through zero at 1.17 eV, but with an ε₂ of 7.2 that is too damped to count as a plasmon. The lowest zero that is sharp, or has little loss, is the plasmon at 13.26 eV.", "Up to 8 eV, the mean ε₂ of the transitions between bands has a local peak of 28 at 1.6 eV. For light polarised along c, the ε₂ of the transitions between bands first reaches 1 at 0.87 eV. A clear window, in which it stays under 1 just above the plasmon, is looked for only where the plasmon lies under 5 eV.", "At 633 nm, by axis, ε is 5.6 + 32i across c and 5.6 + 11i along c. Depending on the polarisation, it reflects 58% across c and 38% along c, a contrast of 20 points.", "Between 0.5 and 5 eV, a small sphere of it in water absorbs with its most prominent peak at 0.69 eV, where its cross-section for each volume is 6.9 μm² per μm³ and ε is −3.1 + 7.2i for the polarisation that absorbs most. By 5 eV that cross-section has risen further, to 53. The sphere's plasmon needs ε₁ near −3.5 and a small ε₂.", "From 0.79 eV to 1.08 eV the crystal is hyperbolic: ε₁ is negative for one polarisation and positive for another, and in both larger in size than ε₂. The loss matters least at 0.97 eV, where ε is 20 + 7.4i across c and −15 + 5.6i along c. Its lower end is set by the positive ε₁, and just beyond it ε is 6.0 + 6.6i across c. Its upper end is set by the negative ε₁, and just beyond it ε is −5.3 + 5.9i along c."]}, "run_times": {"this_property": ["r²SCAN single point with independent-particle optics (4 atoms, 864 k-points, 77 bands, k·p interpolation between the k-points): 90 s on 4 vCPUs (Intel Xeon)."]}}